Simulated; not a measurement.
{"formula": "K2MnS2", "space_group": "Ibam", "property": "dielectric response", "method": {"name": "r²SCAN+rVV10 finite displacements for the vibrations and the Born charges, by forces and Berry phases, and HSE06 perturbation theory for the electronic permittivity, at 0 K, in its magnetic order", "program": "dft", "known_error": "In our tests of this method on magnetic insulators in which HSE06 gave a value, most of them with a U, the electronic permittivity was typically 5% from the measured one (12 crystals, whose mean errors reached 10%), and the static one typically 7% (15, many measured at room temperature, whose mean errors reached 21%)."}, "notes": ["The indices and the reflectance, at normal incidence, hold well below the gap and above the vibrations, and the polarisability is by Clausius and Mossotti's relation. A single permittivity is a mean over directions, and the single index and the reflectance follow from the mean electronic permittivity. The principal indices are listed lowest first, and the birefringence is their spread.", "Tensors have x along a and y in the plane of a and b, and a Born tensor is that of the atom at its site's listed position, with a row for each direction of the field.", "The listed frequencies are harmonic, at Γ and transverse, with each degenerate set given once. Stability away from Γ wasn't calculated.", "The remaining notes are on the crystal's structure and ground state.", "Without a U, the gap in r²SCAN+rVV10 of a compound with moments on an open d shell can be several times too narrow.", "r²SCAN+rVV10 can choose the wrong magnetic order, or give one to a crystal that really has none."], "caution": "Some of these results are doubtful; see the notes after them.", "values": {"static_permittivity": 6.78, "electronic_permittivity": 3.53, "ionic_permittivity": 3.24, "refractive_index": 1.88, "principal_refractive_indices": [1.819, 1.839, 1.977], "birefringence": 0.158, "reflectance_below_the_gap": 0.093, "electronic_polarisability_Å3_per_formula_unit": 14.3, "static_permittivity_tensor": [[6.96, 0, 0], [0, 5.77, 0], [0, 0, 7.6]], "electronic_permittivity_tensor": [[3.38, 0, 0], [0, 3.31, 0], [0, 0, 3.91]], "born_charges_e": [{"site": "K", "mean": 1.13, "tensor": [[1.17, 0.19, 0], [0.07, 1.15, 0], [0, 0, 1.08]]}, {"site": "Mn", "mean": 1.39, "tensor": [[1.12, 0, 0], [0, 1.01, 0], [0, 0, 2.04]]}, {"site": "S", "mean": -1.83, "tensor": [[-1.73, -0.52, 0], [-0.5, -1.66, 0], [0, 0, -2.09]]}], "infrared_active_frequencies_cm-1": [92, 110, 120, 134, 147, 162, 178, 257, 293, 294], "permittivity_that_each_adds": [0.03, 0.13, 0.58, 0.92, 0.01, 0.44, 0.01, 0.65, 0.23, 0.25], "other_optical_frequencies_cm-1": [96, 99, 112, 114, 121, 122, 128, 129, 131, 132, 169, 181, 250, 254, 254, 299, 313], "highest_polar_longitudinal_frequency_cm-1": 330}, "structure": {"cell": {"a": 6.86, "b": 12.575, "c": 6.055}, "sites": [["K", "8j", 0.1564, 0.3527, 0], ["Mn", "4a", 0, 0, 0.25], ["S", "8j", 0.195, 0.1035, 0]], "relaxed_in": "r²SCAN+rVV10", "starting_structure": "a measured one from the Crystallography Open Database"}, "ground_state": {"method": "r²SCAN+rVV10", "program": "dft", "energy_above_hull_meV_per_atom": 0, "magnetic_order": "antiferromagnetic"}, "notes_on_the_results": {"notes": ["Those differ slightly, which adds to the error of any difference between the runs, and can by itself fail a check.", "Perturbation theory here doesn't take r²SCAN with spin, so the electronic permittivity is HSE06's, on the same structure. The field's k-mesh was a little too coarse. So HSE06's response is corrected by half of the change that PBEsol+U shows from that mesh to a converged one, since HSE06's electronic permittivity changed by about that share in our tests. Uncorrected, the mean electronic permittivity is 3.51.", "Of the 3.24 that the ions add to the mean permittivity, 0.92 comes from the vibration at 134 cm⁻¹ (kinetic energy 51% K and 46% S), 0.65 from that at 257 cm⁻¹ (52% S and 47% Mn) and 0.58 from that at 120 cm⁻¹ (60% K, 25% Mn and 15% S). The lowest vibration that adds 0.1 or more is at 110 cm⁻¹ (83% K and 14% Mn), and adds 0.13. The polar vibrations' mean frequency, weighted by what each adds and taken over inverse squares, is 154 cm⁻¹.", "The lowest optical vibration's kinetic energy is 82% K and 10% Mn, and the highest one's 69% S and 30% Mn.", "The structure's symmetry forbids piezoelectricity.", "For comparison, the crystal was relaxed again and calculated wholly in PBEsol, with a U of 3.9 eV on Mn, without dispersion forces. Its volume there is 2.0% larger. Its gap on the k-mesh is then 2.65 eV. That gives a mean electronic permittivity of 3.83 and a static one of 8.06, with the lowest vibration at 84 cm⁻¹. That relaxation, and any run in PBEsol with phonons or Berry phases, count in this record's times, but not in its values."]}, "run_times": {"this_property": ["r²SCAN+rVV10 finite-difference Γ-point phonons with their ground state (10 atoms, 72 k-points, spin-polarised): 2.1 min on 16 vCPUs (AMD EPYC).", "r²SCAN+rVV10 single point with Berry-phase polarisation, 11 runs (10 atoms, 5×5×5 k-mesh, spin-polarised): 6 to 21 s each on 16 vCPUs (AMD EPYC), summing to 2.8 min.", "HSE06 single point (10 atoms, 16 k-points, spin-polarised): 24 s on 16 vCPUs (AMD EPYC).", "HSE06 DFPT permittivity and Born charges with their ground state (10 atoms, 16 k-points, spin-polarised): 14 min on 32 vCPUs (Intel Xeon).", "PBEsol+U single point, 3 runs (10 atoms, spin-polarised): from 12 s (32 k-points) to 22 s (147 k-points) on 4 vCPUs (AMD EPYC), summing to 54 s.", "PBEsol+U single point with band energies, 2 runs (10 atoms, 147 k-points, spin-polarised): 10 s (bands at 63 k-points) and 13 s (bands at 66 k-points) on 16 vCPUs (AMD EPYC).", "PBEsol+U single point with band energies, 3 runs (10 atoms, 147 k-points, spin-polarised): from 21 s (bands at 12 k-points) to 24 s (bands at 11 k-points) on 4 vCPUs, summing to 68 s.", "PBEsol+U DFPT permittivity and Born charges with their ground state (10 atoms, 16 k-points, spin-polarised): 1.9 min on 4 vCPUs (Intel Xeon).", "PBEsol+U DFPT permittivity and Born charges with their ground state (10 atoms, 72 k-points, further k-points of its own for the field's response, spin-polarised): 25 s on 16 vCPUs (AMD EPYC).", "PBEsol+U relaxation (10 atoms, 32 k-points, spin-polarised, 5 steps): 19 s on 4 vCPUs (AMD EPYC).", "PBEsol+U DFPT Γ-point phonons, permittivity and Born charges with their ground state (10 atoms, 72 k-points, further k-points of its own for the field's response, spin-polarised): 73 s on 16 vCPUs (Intel Xeon).", "Together these used 9.4 vCPU-hours."]}}